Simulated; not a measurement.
{"material": "amorphous Al₈₈Zr₁₂ oxide", "family": "optical oxide films and glasses", "design": {"base": "Al", "second": "Zr", "second_percent": 12, "third": null, "third_percent": 0, "fourth": null, "fourth_percent": 0}, "nominal_atomic_percent": {"Al": 34.38, "O": 60.94, "Zr": 4.69}, "method": "One cell of this glass, which learned potentials quenched from the melt and DFT then relaxed. One cell's values scatter about the glass's. Springs kept the hot anions from pairing. So fast a quench leaves more disorder than a real glass has, and the composition may really crystallise or unmix. VASP then calculated the cells in r²SCAN+rVV10 at one k-point, without spin. A cell counts as relaxed if no force is over 0.15 eV/Å. A learned potential proposes how the ions follow a strain or a field, and directions in which it slides are pinned. That can leave one cell's modulus a fifth too high. The moduli are Voigt's averages, an upper bound. Neighbours are counted within 1.32 times the cation's usual distance to its three nearest anions, and their means are over the cations. The mean bond length averages each kind of bond's median. The formation energy is from the elements' crystals and molecules, whose runs had their own cutoff and k-meshes, with no correction. The electrons' responses are plain r²SCAN's. The spectrum is of independent electrons on a finer mesh, with the empty bands raised by HSE06's shift. Tauc's line is fitted where α is 30,000 to 200,000 per cm, and no gap is given where it ends well below the cells' lowest transitions. The index is at 633 nm, from ε∞ in a finite field, with that spectrum's dispersion.", "check_against_measurements": {"summary": "Against measurements on dense films and bulk glasses of oxides and oxynitrides, this method's mean error, and its root-mean-square error in a change, were: density 1% low and 5% (45 cases); Young's modulus 18% low and 21% (29 cases); index 1% high and 3% (34 cases); dielectric constant κ 3% low and 37% (76 cases); Tauc gap 13% low and 23% (31 cases, and 1 with no value). Over amorphous materials of all sorts, they were 1% high and 2% for 50 bond lengths, and 1% high and 13% for 53 coordination numbers. No formation energy or thermal conductivity was compared.", "properties": {"density": {"bar": "met", "least_change_taken_as_resolved": "12%"}, "Young's modulus": {"bar": "missed, with an error in a change of 21% (23% among films), against a bar of 11% and 64% for predicting no change", "least_change_taken_as_resolved": "26%"}, "refractive index": {"bar": "missed, with an error in a change of 4.1% among films, against a bar of 3.5% and 19% for predicting no change", "least_change_taken_as_resolved": "7%"}, "dielectric constant κ": {"bar": "missed, with an error in a change of 37% (45% among films), against a bar of 15% and 90% for predicting no change", "least_change_taken_as_resolved": "57%"}, "Tauc gap": {"bar": "missed, with an error in a change of 23%, against a bar of 9% and 39% for predicting no change", "least_change_taken_as_resolved": "26%"}, "mean bond length": {"bar": "missed, with an error in a change of 2.7% among films, against a bar of 2% and 22% for predicting no change", "least_change_taken_as_resolved": "4%"}, "mean coordination number": {"bar": "missed, with an error in a change of 13% (15% among films), against a bar of 10% and 69% for predicting no change", "least_change_taken_as_resolved": "17%"}}}, "atoms_in_the_cell": {"Al": 34, "O": 61, "Zr": 5}, "density_g_per_cm3": 3.591, "youngs_modulus_gpa": 155.807, "mean_coordination": 4.974, "mean_bond_length_angstrom": 1.871, "formation_energy_ev_per_atom": -3.292, "static_dielectric_constant": 10.472, "refractive_index": 1.763, "tauc_gap_ev": 5.495, "bulk_modulus_gpa": 134.493, "shear_modulus_gpa": 59.609, "electronic_dielectric_constant": 3.05, "hse06_gap_between_levels_at_gamma_ev": 5.435, "failures": [], "structure_from_the_learned_potential": {"cubic_cell_side_angstrom": 10.286, "positions_angstrom": {"Al": [[3.35, 9.767, 0.041], [2.211, 7.372, 0.258], [5.746, 2.996, 7.423], [7.631, 8.221, 7.032], [8.413, 4.354, 9.212], [5.286, 7.362, 1.52], [1.108, 4.762, 5.154], [1.125, 2.29, 4.236], [0.751, 6.87, 2.694], [5.818, 6.655, 4.736], [0.912, 8.581, 8.059], [8.569, 6.096, 1.641], [8.572, 0.984, 3.401], [1.925, 4.697, 1.183], [7.162, 3.943, 3.792], [8.509, 6.541, 4.673], [9.241, 0.523, 8.906], [7.076, 6.957, 9.759], [3.363, 5.814, 3.71], [5.015, 7.605, 7.687], [7.291, 8.856, 2.853], [4.577, 1.855, 9.569], [4.093, 2.709, 4.517], [6.094, 10.097, 8.674], [3.777, 5.037, 6.583], [4.279, 5.084, 9.689], [9.45, 6.348, 7.229], [6.564, 0.615, 5.693], [1.428, 2.046, 10.118], [1.742, 8.175, 4.887], [1.227, 5.08, 8.383], [4.818, 3.154, 1.879], [7.426, 1.912, 0.438], [0.935, 2.258, 7.418]], "O": [[4.569, 3.497, 6.166], [1.371, 3.262, 8.809], [6.945, 2.267, 6.176], [7.165, 7.589, 4.033], [7.98, 1.902, 2.062], [2.935, 4.141, 4.247], [5.551, 9.127, 2.433], [2.579, 1.498, 4.754], [0.664, 6.813, 8.047], [5.538, 6.13, 0.108], [2.005, 0.955, 7.513], [2.532, 10.021, 1.734], [3.728, 4.231, 1.016], [2.263, 5.645, 9.844], [1.62, 6.431, 4.481], [7.138, 5.276, 4.957], [4.578, 3.567, 8.813], [8.764, 9.705, 2.302], [5.522, 3.532, 3.475], [8.014, 6.858, 8.151], [8.205, 5.696, 10.26], [7.406, 0.039, 4.272], [9.348, 6.711, 3.138], [0.068, 5.257, 1.389], [2.095, 8.781, 9.383], [7.054, 9.9, 7.063], [1.255, 3.047, 1.228], [4.173, 6.178, 5.316], [3.803, 8.011, 0.697], [5.775, 2.489, 0.555], [9.639, 5.279, 5.652], [9.707, 4.672, 8.043], [7.261, 3.889, 7.956], [4.261, 9.162, 7.546], [3.289, 8.987, 4.578], [0.167, 0.77, 0.001], [2.963, 1.299, 10.001], [2.024, 4.897, 6.775], [2.349, 6.152, 2.166], [4.997, 0.067, 10.076], [9.614, 9.264, 8.261], [5.31, 1.355, 7.994], [1.605, 8.869, 6.454], [6.201, 8.271, 8.909], [8.727, 3.051, 0.016], [3.992, 1.876, 2.729], [4.894, 0.828, 5.088], [7.585, 0.604, 9.554], [0.088, 1.259, 3.212], [0.558, 2.942, 5.844], [4.923, 6.472, 3.038], [7.952, 4.606, 2.383], [4.269, 6.03, 8.029], [0.84, 8.609, 3.472], [0.678, 7.824, 1.086], [9.494, 1.829, 7.671], [0.58, 3.889, 3.614], [8.979, 7.634, 6.006], [6.121, 7.475, 6.337], [8.474, 2.785, 4.298], [7.253, 7.53, 1.344]], "Zr": [[4.018, 10.214, 3.14], [0.446, 9.736, 1.803], [9.612, 3.363, 2.074], [3.241, 0.027, 6.331], [8.667, 3.324, 6.385]]}}, "structure_relaxed_by_dft": {"cubic_cell_side_angstrom": 10.28, "positions_angstrom": {"Al": [[3.354, 9.757, 0.046], [2.206, 7.363, 0.284], [5.739, 2.995, 7.414], [7.614, 8.211, 7.032], [8.403, 4.343, 9.199], [5.286, 7.361, 1.522], [1.093, 4.77, 5.149], [1.148, 2.325, 4.207], [0.771, 6.931, 2.739], [5.812, 6.641, 4.734], [0.917, 8.575, 8.069], [8.594, 6.075, 1.623], [8.579, 0.977, 3.402], [1.9, 4.689, 1.187], [7.159, 3.932, 3.788], [8.508, 6.537, 4.663], [9.232, 0.531, 8.888], [7.072, 6.95, 9.756], [3.358, 5.797, 3.705], [5.005, 7.599, 7.689], [7.296, 8.845, 2.844], [4.575, 1.854, 9.565], [4.091, 2.702, 4.516], [6.081, 10.086, 8.66], [3.764, 5.029, 6.59], [4.27, 5.083, 9.69], [9.441, 6.347, 7.223], [6.566, 0.618, 5.68], [1.434, 2.045, 10.109], [1.759, 8.188, 4.904], [1.224, 5.083, 8.386], [4.804, 3.156, 1.881], [7.414, 1.897, 0.435], [0.939, 2.274, 7.398]], "O": [[4.555, 3.492, 6.162], [1.36, 3.266, 8.809], [6.931, 2.273, 6.16], [7.164, 7.572, 4.021], [7.978, 1.881, 2.054], [2.914, 4.123, 4.232], [5.558, 9.117, 2.429], [2.579, 1.499, 4.759], [0.664, 6.809, 8.044], [5.524, 6.136, 0.111], [2.001, 0.966, 7.513], [2.531, 10.021, 1.736], [3.716, 4.236, 1.02], [2.261, 5.647, 9.843], [1.624, 6.444, 4.489], [7.136, 5.266, 4.951], [4.574, 3.567, 8.81], [8.773, 9.689, 2.298], [5.516, 3.526, 3.475], [8.011, 6.848, 8.149], [8.173, 5.67, 10.252], [7.415, 0.028, 4.269], [9.367, 6.68, 3.132], [0.046, 5.204, 1.316], [2.082, 8.776, 9.405], [7.044, 9.892, 7.048], [1.273, 3.02, 1.244], [4.166, 6.153, 5.311], [3.794, 8.007, 0.717], [5.765, 2.485, 0.563], [9.629, 5.285, 5.645], [9.699, 4.668, 8.033], [7.252, 3.888, 7.938], [4.265, 9.164, 7.565], [3.309, 8.99, 4.594], [0.166, 0.777, 10.272], [2.966, 1.295, 9.997], [2.013, 4.887, 6.77], [2.321, 6.146, 2.175], [5.0, 0.064, 10.073], [9.617, 9.264, 8.259], [5.304, 1.356, 7.988], [1.632, 8.862, 6.478], [6.209, 8.265, 8.894], [8.715, 3.028, 10.276], [3.986, 1.873, 2.728], [4.898, 0.836, 5.076], [7.578, 0.602, 9.534], [0.098, 1.274, 3.2], [0.559, 2.95, 5.823], [4.91, 6.468, 3.039], [7.954, 4.599, 2.384], [4.256, 6.026, 8.028], [0.86, 8.637, 3.49], [0.668, 7.82, 1.109], [9.49, 1.832, 7.651], [0.558, 3.918, 3.6], [8.963, 7.631, 6.002], [6.108, 7.462, 6.334], [8.469, 2.775, 4.29], [7.263, 7.523, 1.34]], "Zr": [[4.023, 10.206, 3.139], [0.449, 9.757, 1.78], [9.604, 3.344, 2.056], [3.253, 0.044, 6.345], [8.662, 3.324, 6.372]]}}, "run_times": ["melt and quench on the learned potential PET-MAD-S 1.6 (with VASP's single points, to correct its pressure), 6 runs (97 to 100 atoms): 5,887 to 7,781 s each on 4 vCPUs (AMD EPYC).", "r²SCAN+rVV10 relaxation in VASP, 6 runs (97 to 100 atoms): 169 to 332 s each on 16 vCPUs (AMD EPYC, Intel Xeon).", "r²SCAN response to a field in VASP, 4 runs (97 to 100 atoms): 637 to 1,024 s each on 16 vCPUs (AMD EPYC, Intel Xeon).", "r²SCAN+rVV10 force constants in VASP, 4 runs (97 to 100 atoms): 427 to 830 s each on 16 vCPUs (AMD EPYC).", "r²SCAN+rVV10 elastic constants in VASP, 6 runs (97 to 100 atoms): 725 to 1,047 s each on 16 vCPUs (AMD EPYC, Intel Xeon).", "HSE06 levels in VASP, 4 runs (97 to 100 atoms): 125 to 184 s each on 16 vCPUs (AMD EPYC, Intel Xeon).", "r²SCAN optical spectrum in VASP, 4 runs (97 to 100 atoms): 295 to 479 s each on 16 vCPUs (AMD EPYC, Intel Xeon)."]}